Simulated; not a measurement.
{"formula": "Cs4AmO5", "space_group": "I4", "property": "effective masses", "method": {"name": "r²SCAN without spin–orbit coupling or phonons, as the bare bands' conductivity masses, averaged over each edge's carriers at 300 K", "program": "The DFT code and BoltzTraP2 26.3.1"}, "notes": ["A carrier's mass is the harmonic mean over directions.", "The distance to the next band is the least at one k-point, among the states within 0.1 eV of the edge.", "The masses are averaged over magnetic domains.", "The moments are held in their order, which a real crystal may have lost at 300 K. Another order, even of nearly the same energy, can halve or double a heavy mass.", "Values are capped at 50 mₑ. A heavier mass is only rough, and the interpolation's noise can make it far too light.", "In reality an actinide's 5f bands are much changed by spin–orbit coupling and by correlation, which are left out, so the figures for any edge that is made of them are only a rough guide.", "The remaining notes are on the crystal's structure and ground state.", "Nearly all the compounds of Am from which the hull is built are copies of like elements' compounds, so a missing competing phase is likelier than usual.", "A partly filled 5f shell has several states in r²SCAN, and a calculation can end in one that is up to 0.1 eV per atom above the lowest, with another gap and another ranking of the magnetic orders. In our tests against measurement, r²SCAN bound trivalent americium too weakly, by about 0.8 eV for each Am atom, and tetravalent by 0.4. So it can make americium divalent where it really isn't.", "r²SCAN puts the filled 5f levels of americium too high and the empty ones too low, so the real gap may be much wider than r²SCAN's, as it was by 1.5 to 2 eV in our tests of three dioxides.", "r²SCAN can choose the wrong magnetic order, or give one to a crystal that really has none."], "caution": "Some of these results are doubtful; see the notes after them.", "structure": {"cell": {"a": 9.079, "c": 5.782}, "sites": [["Cs", "8c", 0.095, 0.2978, 0], ["Am", "2a", 0, 0, 0.4794], ["O", "2a", 0, 0, 0.1107], ["O", "8c", 0.0735, 0.2061, 0.4956]], "relaxed_in": "r²SCAN", "starting_structure": "a guess, made by putting other elements into another crystal's structure, with its cell estimated from like compounds, by learned potentials and a fit to DFT's volumes"}, "values": {"electron_mass_mₑ": "over 50", "electron_masses_by_direction_mₑ": {"in the ab plane": "over 50", "along c": "over 50"}, "electron_density_of_states_mass_mₑ": 22, "effective_density_of_conduction_states_at_300_K_per_cm3": 2.6e+21, "distance_to_the_next_conduction_band_of_its_spin_eV": 0.01, "hole_mass_mₑ": 13, "hole_masses_by_direction_mₑ": {"in the ab plane": 10, "along c": 29}, "hole_density_of_states_mass_mₑ": 15, "effective_density_of_valence_states_at_300_K_per_cm3": 1.4e+21, "distance_to_the_next_valence_band_of_its_spin_eV": 0.0}, "ground_state": {"method": "r²SCAN", "program": "dft", "energy_above_hull_meV_per_atom": 30, "magnetic_order": "antiferromagnetic"}, "notes_on_the_results": {"notes": ["Electrons: 260 mₑ in the ab plane and 170 along c, with a harmonic mean of 220. Their density-of-states mass, with all bands and valleys, is 22.3 mₑ. At the edge's own wavevector, the next band of its spin lies 0.07 eV higher. Among the states within 0.1 eV of the edge, that vertical distance falls to about 0.01 eV.", "The gap of these bands, 0.83 eV, is well under HSE06's, 2.26, so their edges may be other states than the real ones, or have other shapes.", "The magnetic cell is twice as large as the crystal's primitive cell. That folds the bands, so the next band can be the same one, brought from another wavevector.", "The remaining notes are on the crystal's structure and ground state.", "The crystal lies 30 meV per atom above another structure of this formula, one built by analogy with a form of K₄UO₅, in space group P-1.", "The ground state's moments on americium are the spins alone, without the orbital moments that spin–orbit coupling brings. The real moments on americium, and their order, may be quite different, or they may vanish."], "on_the_method": {"known_error": "We have no test on magnets or on bands as narrow as its electrons' and holes', whose masses depend strongly on the functional, and whose real carriers often hop as small polarons."}}, "run_times": {"this_property": ["r²SCAN single point with band energies, 4 runs (20 atoms, 96 k-points, spin-polarised): from 7.5 min to 24 min (both of those: bands at 320 k-points) on 16 vCPUs, summing to 67 min.", "BoltzTraP2, band interpolation and Boltzmann transport (20 atoms, 10 bands, 329 irreducible k-points): 6 s on 4 vCPUs (AMD EPYC).", "Together these used 18 vCPU-hours."]}}